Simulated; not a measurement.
{"formula": "Rb4LiI5", "space_group": "R-3m", "property": "refractive index and optical absorption", "method": {"name": "r²SCAN with spin–orbit coupling, by independent particles, with the shift that would give HSE06's gap without the coupling, and without excitons, local fields or phonons", "program": "dft", "known_error": "In our tests it missed 15 measured gaps of compounds of Tl, Pb or Bi by 0.4 eV on average, mostly too low, and eight refractive indices were 4% too high."}, "notes": ["Each transition is smeared by 0.1 eV, which limits how well an onset is placed.", "The onsets rest on HSE06's gap, which is too narrow in such halides, and leave out excitons, which lower a real edge and so take back part of that error. In our tests on five, that gap lay from 1.5 eV under the measured edge of absorption to 0.3 above it.", "The remaining notes are on the crystal's structure and ground state.", "The gap of a halide in r²SCAN+rVV10 is typically 25 to 35% too narrow, by our tests.", "With spin–orbit coupling a gap in r²SCAN+rVV10 is usually too narrow, so it needn't be nearer the real one than the gap without."], "structure": {"cell": {"a": 4.908, "c": 63.019}, "sites": [["Rb", "6c", 0, 0, 0.2022], ["Rb", "6c", 0, 0, 0.3935], ["Li", "3a", 0, 0, 0], ["I", "3b", 0, 0, 0.5], ["I", "6c", 0, 0, 0.0956], ["I", "6c", 0, 0, 0.3089]], "relaxed_in": "r²SCAN+rVV10", "starting_structure": "a calculated one from the Alexandria database"}, "values": {"refractive_index_at_long_wavelengths": 1.75, "electronic_permittivity": 3.07, "refractive_index_at_589_nm": 1.79, "refractive_index_at_589_nm_by_polarisation": {"across c": 1.79, "along c": 1.8}, "birefringence_at_long_wavelengths": 0.007, "birefringence_at_589_nm": 0.007, "abbe_number": 25, "onset_of_direct_absorption_at_1_per_μm_eV": 4.5, "onset_above_band_gap_eV": 0.04, "onset_of_direct_absorption_at_10_per_μm_eV": 5.47, "direct_absorption_at_589_nm_per_μm": 0, "efficiency_of_an_ideal_solar_cell_0.5_μm_thick_by_direct_absorption_percent": 0.0}, "ground_state": {"method": "r²SCAN+rVV10", "program": "dft", "energy_above_hull_meV_per_atom": 42, "magnetic_order": "none"}, "notes_on_the_results": {"notes": ["Every transition is moved up by 0.36 eV, which without the coupling would make the least direct gap 4.74 eV, as in HSE06. The coupling narrows r²SCAN's least direct gap by 0.28 eV, to 4.10 eV, which the shift makes 4.46 eV. It narrows r²SCAN's band gap by 0.26 eV, and the same change turns the 4.71 eV in HSE06 into 4.45 eV.", "The polarisations' onsets lie close together: their spread, from where one reaches 1 per μm to where all do, is 0.05 eV.", "Up to 11 eV, the mean ε₂, smoothed by 0.1 eV, has peaks of 4.8 at 6.8 eV and 4.6 at 8.6 eV.", "Without the coupling, by the same functional and shift, absorption would reach 1 per μm at 4.78 eV, which is 0.07 eV above its band gap of 4.71 eV; the index at 589 nm would be 1.79; the Abbe number would be 26.1; a film's efficiency would be 0.0%."]}, "run_times": {"this_property": ["r²SCAN single point, 2 runs (10 atoms): 10 s (25 k-points) and 22 s (121 k-points) on 4 vCPUs (Intel Xeon).", "r²SCAN single point with band energies, 2 runs (10 atoms, 25 k-points): 18 s (bands at 14 k-points) and 34 s (bands at 40 k-points) on 4 vCPUs (Intel Xeon).", "HSE06 single point with band energies (10 atoms, 16 k-points, bands at 4 k-points): 30 s on 16 vCPUs (Intel Xeon).", "r²SCAN+SOC single point with band energies (10 atoms, 25 k-points, with a search for the band edges over many further k-points): 16 s on 16 vCPUs (Intel Xeon).", "r²SCAN+SOC single point with independent-particle optics (10 atoms, 100 k-points, 2,700-point k-mesh for the optics, 270 bands): 14 min on 16 vCPUs (Intel Xeon).", "r²SCAN single point with independent-particle optics (10 atoms, 100 k-points, 2,700-point k-mesh for the optics, 135 bands): 2.2 min on 16 vCPUs (Intel Xeon).", "r²SCAN single point with independent-particle optics (10 atoms, 49 k-points, 135 bands, k·p interpolation between the k-points): 91 s on 4 vCPUs (Intel Xeon).", "Together these used 4.7 vCPU-hours."]}}